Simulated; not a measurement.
{"formula": "CrOF3", "space_group": "P4_1", "property": "relaxed structure and formation energy", "method": {"name": "r²SCAN+U (U = 1 eV on Cr)", "program": "dft", "known_error": "On oxides and halides with a U in our tests, it missed measured formation enthalpies by 0.03 eV per atom and volumes by 1% on average. Its competing phases and elements may have used one too. Put on one zero, their energies agreed within 0.13 meV per atom in nine of ten, but about one magnetic run in fifty ended in another state."}, "notes": ["A learned potential took the relaxation's first steps, and DFT finished it. No distortion of lower symmetry was looked for, except any that an order of spins or orbitals brings, so the crystal may be unstable against one.", "The hull is built from a list of measured and predicted phases of these elements, in the same method. Most of those were relaxed by a learned potential and then loosely by DFT, which in a few left the potential's cell as it was.", "The energies of the metals with a U, and of O₂, F₂ and Cl₂, each have a shift that is fitted to measured formation enthalpies.", "In our tests on fluorides of Cr and Co, the method favoured the metal's higher valence by about 0.2 eV per metal atom, which bears on the energy above the hull.", "A label such as F1 counts that element's sites, in the structure's order.", "The formation energy is relative to Cr's fitted energy, O₂'s fitted energy and F₂'s fitted energy.", "Our list of phases has no other structure of this formula, so none was compared.", "In our tests on five chlorides and bromides, the gap in r²SCAN with a U was up to 1.5 eV too narrow. We have tested no fluoride, whose gap may be several eV too narrow.", "r²SCAN+U can choose the wrong magnetic order, or give one to a crystal that really has none."], "caution": "Some of these results are doubtful; see the notes after them.", "values": {"formation_energy_eV_per_atom": -2.27, "energy_above_hull_meV_per_atom": 165, "band_gap_eV": 2.05, "gap_is_direct": false, "least_direct_gap_eV": 2.13, "density_g_per_cm3": 3.53, "volume_Å3_per_atom": 11.77, "magnetic_order": "ferromagnetic", "kind_of_order_is_decided_in_this_method": true, "net_moment_μB_per_formula_unit": 1.0, "dimensions_of_bonding": 3, "is_polar": true, "nearest_neighbours_Å": {"Cr–O": 1.52, "Cr–F": 1.74}, "neighbours": {"Cr": "1 O at 1.52 Å and 5 F (4 at 1.74 to 1.92 and 1 at 2.28 Å) [CrOF₅ octahedron, uneven bonds, angles 77 to 104°]", "O": "1 Cr at 1.52 Å", "F1": "2 Cr at 1.92 Å (142° apart)", "F2": "1 Cr at 1.74 Å", "F3": "2 Cr at 1.80 and 2.28 Å (147° apart)"}, "shortest_distances_of_other_pairs_Å": {"Cr–Cr": 3.63}, "lowest_mixture_of_other_formulas": [{"formula": "CrF3", "space_group": "R-3c", "share_of_atoms": 0.8, "formation_energy_eV_per_atom": -3.044, "structure_is_from": "the Materials Project"}, {"formula": "O2", "share_of_atoms": 0.2}], "energy_above_that_mixture_meV_per_atom": 165}, "structure": {"cell": {"a": 5.152, "c": 8.871}, "sites": [["Cr", "4a", 0.0713, 0.3883, 0], ["O", "4a", 0.1827, 0.5792, 0.4143], ["F", "4a", 0.0651, 0.8183, 0.6621], ["F", "4a", 0.0771, 0.6489, 0.1241], ["F", "4a", 0.2944, 0.5554, 0.8768]], "relaxed_in": "r²SCAN+U (U = 1 eV on Cr)", "before_relaxation": {"source": "a calculated one from the Materials Project", "space_group": "P4_1", "cell": {"a": 5.332, "c": 9.119}, "sites": [["Cr", "4a", 0.0708, 0.3802, 0], ["O", "4a", 0.182, 0.5851, 0.4154], ["F", "4a", 0.0633, 0.8213, 0.6627], ["F", "4a", 0.0804, 0.6346, 0.1238], ["F", "4a", 0.2893, 0.5437, 0.8796]]}}, "notes_on_the_results": {"notes": ["In a separate calculation of its elastic constants at 0 K, a strain lowered the structure's energy, so it came out mechanically unstable. These values are for it undistorted.", "Occupations of the d shells' natural orbitals, out of 1 for each spin, with U = 1 eV on Cr: Cr, majority 0.96, 0.46 × 2, 0.45, 0.31 and minority 0.38, 0.32, 0.30, 0.28, 0.15.", "The electrons with a U may settle in several states, and this is the lowest that a search found in this cell.", "The band gap is indirect, from X to Γ. Both edges of the gap belong to the majority spin. The least direct gap within one spin lies at a point near k = (0.38, 0.05, 0). Here k is in the reciprocal axes of the conventional cell."]}, "run_times": {"relaxation_and_ground_state": ["r²SCAN+U single point, 7 runs (20 atoms): from 14 s (75 k-points, light settings) to 27 s (36 k-points, spin-polarised, light settings) on 4 vCPUs, summing to 2.1 min.", "r²SCAN+U single point, 13 runs (spin-polarised): from 10 s (20 atoms, 75 k-points, light settings) to 90 s (40 atoms, 96 k-points) on 16 vCPUs, summing to 5.6 min.", "r²SCAN+U search for the lowest filling of the orbitals, 2 runs (20 atoms, 18 k-points, spin-polarised, light settings): 11 to 12 s each on 4 vCPUs (AMD EPYC).", "r²SCAN+U relaxation (20 atoms, 36 k-points, spin-polarised, 8 steps): 15 s on 16 vCPUs (AMD EPYC).", "r²SCAN+U single point with band energies, 3 runs (20 atoms, 192 k-points, spin-polarised): from 17 s (bands at 10 k-points) to 26 s (bands at 55 k-points) on 16 vCPUs (AMD EPYC), summing to 62 s.", "Together these used 2.0 vCPU-hours."]}}